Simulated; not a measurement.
{"formula": "CuAs4S3Cl", "space_group": "Pbcm", "property": "band gap", "method": {"name": "HSE06, without phonons or spin–orbit coupling, but for the values that name the coupling", "program": "dft", "known_error": "In our tests on 80 compounds of Cu or Ag, HSE06 missed the measured gap by 0.35 eV on average, and was usually too narrow."}, "notes": ["The remaining notes are on the crystal's structure and ground state.", "r²SCAN binds monovalent Cu in halides too weakly against divalent Cu and the metal, by 0.3 to 0.5 eV for each Cu atom in our tests against measurement. So it makes the real CuCl, CuBr and CuI unstable, and halides with less Cu too stable."], "structure": {"cell": {"a": 10.944, "b": 11.03, "c": 7.141}, "sites": [["Cu", "4c", 0.1954, 0.25, 0], ["As", "4d", 0.2513, 0.7149, 0.25], ["As", "4d", 0.431, 0.4409, 0.25], ["As", "8e", 0.1402, 0.5541, 0.0761], ["S", "4d", 0.4427, 0.6436, 0.25], ["S", "8e", 0.2948, 0.0736, 0.5088], ["Cl", "4d", 0.0556, 0.2353, 0.25]], "relaxed_in": "r²SCAN+rVV10", "starting_structure": "a calculated one from the Materials Project"}, "values": {"band_gap_eV": 2.33, "gap_type": "direct", "valence_top_at": "Γ", "conduction_bottom_at": "Γ", "least_direct_gap_eV": 2.33, "band_gap_with_spin_orbit_eV": 2.33}, "ground_state": {"method": "r²SCAN+rVV10", "program": "dft", "energy_above_hull_meV_per_atom": 14, "band_gap_eV": 1.74, "magnetic_order": "none"}, "notes_on_the_results": {"notes": ["Spin–orbit coupling doesn't change the gap in r²SCAN on this structure, and so is taken not to change HSE06's."]}, "run_times": {"this_property": ["HSE06 single point with band energies (36 atoms, 12 k-points, bands at 6 k-points): 44 s on 32 vCPUs (AMD EPYC).", "r²SCAN single point (36 atoms, 12 k-points): 36 s on 4 vCPUs (AMD EPYC).", "r²SCAN single point (36 atoms, 54 k-points): 15 s on 16 vCPUs (AMD EPYC).", "r²SCAN single point with band energies, 2 runs (36 atoms, 12 k-points): 6 s (bands at 4 k-points) and 27 s (bands at 47 k-points) on 16 vCPUs (AMD EPYC).", "r²SCAN+SOC single point with band energies (36 atoms, 12 k-points, with a search for the band edges over many further k-points): 53 s on 16 vCPUs (AMD EPYC).", "Together these used 53 vCPU-minutes.", "Of these, the runs added for a study of the band edges with spin–orbit coupling (methods run: r²SCAN, r²SCAN+SOC) used 29 vCPU-minutes.", "A calculation may also rest on runs that weren't added for it."]}}